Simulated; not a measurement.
{"formula": "Gd2In", "space_group": "P6_3/mmc", "property": "optical response and colour of a metal", "method": {"name": "r²SCAN", "program": "dft", "known_error": "In our tests on 21 metals, its reflectance near 633 nm missed the measured one by 4 percentage points in the median, but by 19 to 28 in copper, TiN and AuAl₂, and in an earlier test by 38 in VN."}, "notes": ["The spectrum is that of independent particles, without local fields or spin–orbit coupling. The free electrons' damping isn't calculated, but taken as 0.1 eV. The transitions between bands are smeared by 0.1 eV, and their lifetimes, which would smooth peaks and dips, are left out.", "A reflectance is a flat surface's at normal incidence, and the colour is that of its mirror reflection in daylight. They and ε are means over polarisations. The film is free-standing and has that mean ε, and the sunlight is AM1.5G. The sphere is far smaller than the wavelength, and a value for a range is a mean over photon energy. The dip is the lowest clear local minimum from 390 to 750 nm, and its place is only rough.", "These are the figures of the magnetic order that is given, and can change much with that order. The plasma energy and colour can be far off if the moments are false. r²SCAN misplaces the f levels of Gd, so the transitions from or to them are unreliable.", "The lowest plasmon is taken as the first energy at which ε₁ rises through zero with an ε₂ under 2, or under 5 if that zero is sharp. The strongest peak of energy loss can lie far higher. Over 8 eV ε₁ often grazes zero, so the plasmon can be many eV wide, and another zero could have counted. Its energy hasn't been tested against measurement.", "The remaining notes are on the crystal's structure and ground state.", "r²SCAN can choose the wrong magnetic order in a metal."], "caution": "The crystal's structure or ground state is in some doubt; see the notes after the results.", "structure": {"cell": {"a": 5.438, "c": 6.762}, "sites": [["Gd", "2a", 0, 0, 0], ["Gd", "2c", "1/3", "2/3", 0.25], ["In", "2d", "1/3", "2/3", 0.75]], "relaxed_in": "r²SCAN", "starting_structure": "a measured one from the Crystallography Open Database"}, "values": {"unscreened_plasma_energy_of_free_electrons_eV": 2.88, "least_unscreened_plasma_energy_over_polarisations_eV": 2.52, "polarisation_of_plasmon_and_onset": "along c", "lowest_plasmon_eV": 12.82, "interband_onset_eV": null, "reflectance_percent": {"450 nm": 44, "550 nm": 43, "633 nm": 51, "650 nm": 51}, "permittivity_at_633_nm": {"ε1": -0.36, "ε2": 16}, "dip_in_reflectance": {"wavelength_nm": 530, "reflectance_percent": 42}, "interband_ε2": {"0.5 eV": 25, "0.75 eV": 22, "1 eV": 29, "1.25 eV": 24, "1.5 eV": 19, "2 eV": 15, "3 eV": 11, "5 eV": 7.8}, "plasmonic_quality_−ε1/ε2_at_633_nm": 0.02, "colour_CIELAB": {"L*": 73, "a*": 5, "b*": 1, "C*": 5}, "sunlight_absorbed_by_an_opaque_piece_percent": 49, "daylight_through_a_10_nm_film_percent": 32, "width_of_hyperbolic_range_eV": 0.0, "absorption_of_a_small_sphere_in_water_um2_per_um3": {"400 to 700 nm": 18, "700 to 1350 nm": 6.0}, "mean_interband_ε2_from_800_to_2500_nm": 24}, "ground_state": {"method": "r²SCAN", "program": "dft", "energy_above_hull_meV_per_atom": 0, "magnetic_order": "ferromagnetic", "kind_of_order_is_decided_in_this_method": false}, "notes_on_the_results": {"notes": ["The free electrons' plasma energy is 2.88 eV (2.5 across c and 3.5 along c). The plasmon is given for light polarised along c, where the crystal conducts best. That polarisation's ε₁ first rises through zero at 0.69 eV, but with an ε₂ of 20 that is too damped to count as a plasmon. The lowest zero that is sharp, or has little loss, is the plasmon at 12.82 eV.", "Up to 8 eV, the mean ε₂ of the transitions between bands has a local peak of 30 at 1.0 eV. For light polarised along c, the ε₂ of the transitions between bands is already over 1 at 0.3 eV, the lowest energy that is looked at, so no onset is given. A clear window, in which it stays under 1 just above the plasmon, is looked for only where the plasmon lies under 5 eV.", "At 633 nm, depending on the polarisation, it reflects 52% across c and 48% along c, a contrast of 4 points.", "The absorption of a small sphere of it in water has no strong, clear peak between 0.5 and 5 eV, but rises to 65 μm² per μm³ by 5 eV. The sphere's plasmon needs ε₁ near −3.5 and a small ε₂.", "From 3.41 eV to 4.19 eV, ε₁ is negative for one polarisation and positive for another, and that is the widest of several such stretches. But to count as hyperbolic it has to be larger in size than ε₂ in both, and no such range is 0.05 eV wide. Within that stretch it comes nearest at 4.00 eV, where ε is −2.1 + 9.4i across c and 1.9 + 9.4i along c.", "The remaining notes are on the crystal's structure and ground state.", "The magnetic order is undecided, since the lowest states are too close to rank with confidence."]}, "run_times": {"this_property": ["r²SCAN single point with independent-particle optics (6 atoms, 1,152 k-points, 96 empty bands, spin-polarised): 45 min on 16 vCPUs (AMD EPYC)."]}}